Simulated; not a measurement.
{"formula": "Ti2TaAl3", "space_group": "Cmmm", "property": "plasma frequency and Fermi velocity", "method": {"name": "r²SCAN", "program": "The DFT code and BoltzTraP2 26.3.1", "known_error": "In our tests on 28 metals, its plasma frequencies missed the measured ones by 13% in the median and were mostly too high, most of all in the magnets Fe and FeSn, at 1.7 and 2.6 times the measured."}, "notes": ["BoltzTraP2 interpolated the bands from 342 irreducible k-points. The sums over the Fermi surface are at 300 K, without spin–orbit coupling. The plasma frequency is Drude's, unscreened. All electrons are taken to have one mean free path λ, which isn't calculated. Correlations that make electrons heavier are left out."], "structure": {"cell": {"a": 3.987, "b": 11.914, "c": 4.082}, "sites": [["Ti", "4i", 0, 0.3341, 0], ["Ta", "2a", 0, 0, 0], ["Al", "2c", 0.5, 0, 0.5], ["Al", "4j", 0, 0.1676, 0.5]], "relaxed_in": "r²SCAN", "starting_structure": "a calculated one from the Alexandria database"}, "values": {"plasma_frequency_eV": 4.94, "rms_fermi_velocity_1e5_m_per_s": 5.09, "resistivity_times_mean_free_path_1e-16_ohm_m2": 10.7, "lowest_plasma_frequency_eV": 4.63, "highest_plasma_frequency_eV": 5.26, "resistivity_times_mean_free_path_along_best_axis_1e-16_ohm_m2": 9.96, "resistivity_times_mean_free_path_along_worst_axis_1e-16_ohm_m2": 12.2}, "ground_state": {"method": "r²SCAN", "program": "dft", "energy_above_hull_meV_per_atom": 19, "magnetic_order": "none"}, "notes_on_the_results": {"notes": ["The plasma frequency is 5.26 eV along c, 4.91 along a and 4.63 along b, with a root mean square of 4.94. On their own k-mesh, these sums have 0.58 states per eV and atom at the Fermi level.", "The resistivity times λ is 9.96 × 10⁻¹⁶ Ω m² along c, 10.2 along a and 12.2 along b, with a harmonic mean of 10.7."]}, "run_times": {"this_property": ["r²SCAN single point with band energies, 2 runs (6 atoms, 480 k-points): 9 s (bands at 136 k-points) and 16 s (bands at 320 k-points) on 4 vCPUs (AMD EPYC).", "r²SCAN single point with band energies (6 atoms, 480 k-points, bands at 342 k-points): 7 s on 16 vCPUs (AMD EPYC).", "BoltzTraP2, band interpolation and Boltzmann transport, 2 runs (6 atoms, 6 bands): 8 s (136 irreducible k-points) and 9 s (342 irreducible k-points) on 4 vCPUs (AMD EPYC).", "Together these used 4.7 vCPU-minutes."]}}